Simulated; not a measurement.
{"material": "amorphous Si₉₁B₉ oxynitride with 90% N", "family": "silicate glasses and oxynitrides", "design": {"base": "Si", "second": "B", "second_percent": 9, "third": null, "third_percent": 0, "fourth": null, "fourth_percent": 0, "nitrogen": 90}, "nominal_atomic_percent": {"B": 3.83, "N": 51.67, "O": 5.74, "Si": 38.75}, "method": "One cell of this glass, which learned potentials quenched from the melt and DFT then relaxed. One cell's values scatter about the glass's. Springs kept the hot anions from pairing. So fast a quench leaves more disorder than a real glass has, and the composition may really crystallise or unmix. VASP then calculated the cells in r²SCAN+rVV10 at one k-point, without spin. A cell counts as relaxed if no force is over 0.15 eV/Å. A learned potential proposes how the ions follow a strain or a field, and directions in which it slides are pinned. That can leave one cell's modulus a fifth too high. The moduli are Voigt's averages, an upper bound. Neighbours are counted within 1.32 times the cation's usual distance to its three nearest anions, and their means are over the cations. The mean bond length averages each kind of bond's median. The formation energy is from the elements' crystals and molecules, whose runs had their own cutoff and k-meshes, with no correction. The electrons' responses are plain r²SCAN's. The spectrum is of independent electrons on a finer mesh, with the empty bands raised by HSE06's shift. Tauc's line is fitted where α is 30,000 to 200,000 per cm, and no gap is given where it ends well below the cells' lowest transitions. The index is at 633 nm, from ε∞ in a finite field, with that spectrum's dispersion.", "check_against_measurements": {"summary": "Against measurements on dense films and bulk glasses of oxides and oxynitrides, this method's mean error, and its root-mean-square error in a change, were: density 1% low and 5% (45 cases); Young's modulus 18% low and 21% (29 cases); index 1% high and 3% (34 cases); dielectric constant κ 3% low and 37% (76 cases); Tauc gap 13% low and 23% (31 cases, and 1 with no value). Over amorphous materials of all sorts, they were 1% high and 2% for 50 bond lengths, and 1% high and 13% for 53 coordination numbers. No formation energy or thermal conductivity was compared.", "properties": {"density": {"bar": "met", "least_change_taken_as_resolved": "12%"}, "Young's modulus": {"bar": "missed, with an error in a change of 21% (23% among films), against a bar of 11% and 64% for predicting no change", "least_change_taken_as_resolved": "26%"}, "refractive index": {"bar": "missed, with an error in a change of 4.1% among films, against a bar of 3.5% and 19% for predicting no change", "least_change_taken_as_resolved": "7%"}, "dielectric constant κ": {"bar": "missed, with an error in a change of 37% (45% among films), against a bar of 15% and 90% for predicting no change", "least_change_taken_as_resolved": "57%"}, "Tauc gap": {"bar": "missed, with an error in a change of 23%, against a bar of 9% and 39% for predicting no change", "least_change_taken_as_resolved": "26%"}, "mean bond length": {"bar": "missed, with an error in a change of 2.7% among films, against a bar of 2% and 22% for predicting no change", "least_change_taken_as_resolved": "4%"}, "mean coordination number": {"bar": "missed, with an error in a change of 13% (15% among films), against a bar of 10% and 69% for predicting no change", "least_change_taken_as_resolved": "17%"}}}, "caution": "Some of these results are doubtful; see the notes after them.", "atoms_in_the_cell": {"B": 4, "N": 52, "O": 6, "Si": 39}, "density_g_per_cm3": 2.906, "youngs_modulus_gpa": 221.493, "mean_coordination": 3.953, "mean_bond_length_angstrom": 1.716, "formation_energy_ev_per_atom": -1.189, "bulk_modulus_gpa": 144.494, "shear_modulus_gpa": 88.988, "failures": [], "structure_from_the_learned_potential": {"cubic_cell_side_angstrom": 10.395, "positions_angstrom": {"B": [[9.101, 5.283, 6.868], [4.493, 3.072, 0.893], [9.185, 0.558, 1.029], [1.063, 7.504, 9.791]], "N": [[2.612, 4.506, 4.107], [0.688, 0.628, 4.883], [5.298, 5.649, 2.96], [8.782, 8.125, 7.461], [2.521, 9.873, 2.118], [0.681, 2.56, 6.364], [2.494, 8.837, 4.699], [4.189, 6.865, 0.612], [6.603, 7.069, 7.174], [8.831, 5.415, 8.284], [10.073, 6.155, 6.307], [3.447, 2.024, 0.714], [1.64, 6.13, 9.573], [8.0, 4.332, 2.443], [5.224, 10.355, 1.233], [4.715, 0.911, 6.526], [9.936, 0.295, 7.718], [0.47, 3.602, 9.136], [6.231, 3.332, 4.31], [1.84, 4.995, 1.461], [8.865, 7.152, 1.81], [2.816, 2.403, 8.313], [4.78, 4.146, 10.363], [5.644, 2.691, 8.377], [1.903, 7.349, 7.016], [6.189, 0.594, 3.954], [3.816, 6.26, 5.423], [1.983, 10.35, 7.383], [8.309, 7.374, 4.573], [3.069, 7.019, 2.769], [10.235, 5.545, 3.384], [5.426, 2.979, 2.01], [1.443, 0.284, 10.148], [2.11, 4.747, 7.167], [8.852, 2.365, 4.316], [9.608, 9.704, 0.593], [6.517, 5.631, 9.462], [8.874, 1.707, 1.501], [4.263, 8.648, 6.828], [1.363, 7.892, 0.738], [0.482, 2.965, 3.085], [7.846, 3.081, 9.298], [7.338, 9.684, 6.148], [9.691, 4.848, 0.485], [7.603, 9.138, 2.232], [0.499, 8.295, 8.786], [0.061, 9.013, 3.032], [3.987, 0.154, 9.078], [4.974, 8.545, 3.072], [8.385, 4.654, 5.739], [7.295, 1.932, 6.427], [4.129, 6.34, 8.404]], "O": [[0.107, 8.693, 5.76], [7.422, 0.366, 8.599], [5.565, 8.521, 9.244], [7.905, 7.808, 9.82], [4.141, 3.516, 6.163], [3.862, 1.414, 3.338]], "Si": [[6.273, 3.906, 9.418], [3.737, 5.773, 3.803], [9.306, 5.891, 4.807], [0.928, 4.753, 10.393], [3.705, 10.174, 7.358], [0.148, 2.229, 4.653], [0.937, 9.482, 1.302], [6.324, 0.603, 5.727], [5.074, 9.805, 10.04], [7.175, 1.953, 8.147], [3.071, 7.773, 5.925], [0.154, 7.675, 7.069], [6.326, 4.242, 2.835], [3.081, 4.687, 5.801], [7.654, 7.988, 6.114], [9.084, 2.841, 2.689], [3.23, 8.732, 3.209], [4.824, 7.082, 2.168], [0.828, 9.389, 4.502], [8.866, 8.247, 3.156], [3.623, 0.767, 1.86], [2.461, 6.153, 8.051], [8.428, 9.875, 7.548], [6.13, 9.787, 2.685], [5.382, 2.061, 3.488], [2.467, 6.615, 1.128], [7.689, 6.703, 8.569], [0.743, 0.82, 6.575], [4.848, 5.78, 9.869], [8.412, 8.424, 0.792], [9.148, 5.527, 1.949], [1.43, 3.306, 7.729], [4.319, 2.425, 7.357], [9.189, 4.133, 9.369], [2.784, 1.307, 9.673], [5.143, 7.615, 7.832], [7.679, 3.145, 5.278], [1.232, 4.49, 3.06], [0.821, 9.968, 8.711]]}}, "structure_relaxed_by_dft": {"cubic_cell_side_angstrom": 10.39, "positions_angstrom": {"B": [[9.111, 5.277, 6.871], [4.487, 3.071, 0.895], [9.184, 0.57, 1.01], [1.058, 7.503, 9.788]], "N": [[2.624, 4.493, 4.1], [0.705, 0.63, 4.88], [5.302, 5.652, 2.954], [8.769, 8.12, 7.454], [2.521, 9.869, 2.112], [0.661, 2.555, 6.367], [2.492, 8.832, 4.693], [4.19, 6.868, 0.606], [6.592, 7.056, 7.16], [8.834, 5.417, 8.286], [10.077, 6.16, 6.311], [3.437, 2.03, 0.709], [1.661, 6.126, 9.579], [8.007, 4.332, 2.46], [5.223, 10.365, 1.231], [4.71, 0.92, 6.53], [9.917, 0.287, 7.714], [0.476, 3.603, 9.132], [6.233, 3.328, 4.309], [1.855, 4.975, 1.456], [8.872, 7.146, 1.807], [2.814, 2.41, 8.304], [4.793, 4.151, 10.369], [5.636, 2.686, 8.393], [1.904, 7.356, 7.02], [6.183, 0.596, 3.958], [3.808, 6.264, 5.416], [1.974, 10.35, 7.393], [8.305, 7.359, 4.574], [3.073, 7.012, 2.763], [10.258, 5.555, 3.384], [5.424, 2.977, 2.009], [1.432, 0.291, 10.149], [2.092, 4.752, 7.148], [8.832, 2.327, 4.312], [9.597, 9.704, 0.593], [6.521, 5.636, 9.453], [8.86, 1.728, 1.462], [4.262, 8.653, 6.819], [1.36, 7.886, 0.736], [0.468, 2.965, 3.089], [7.847, 3.082, 9.289], [7.323, 9.675, 6.15], [9.697, 4.844, 0.494], [7.586, 9.119, 2.227], [0.486, 8.285, 8.784], [0.058, 9.019, 3.03], [3.975, 0.149, 9.076], [4.973, 8.551, 3.073], [8.409, 4.632, 5.737], [7.295, 1.924, 6.44], [4.129, 6.331, 8.39]], "O": [[0.102, 8.702, 5.755], [7.399, 0.352, 8.609], [5.554, 8.507, 9.226], [7.885, 7.814, 9.817], [4.153, 3.532, 6.171], [3.858, 1.419, 3.337]], "Si": [[6.278, 3.91, 9.418], [3.744, 5.765, 3.798], [9.315, 5.881, 4.811], [0.937, 4.744, 0.001], [3.697, 10.174, 7.36], [0.136, 2.218, 4.651], [0.93, 9.472, 1.31], [6.312, 0.604, 5.73], [5.075, 9.799, 10.032], [7.165, 1.946, 8.157], [3.07, 7.775, 5.921], [0.153, 7.682, 7.063], [6.326, 4.24, 2.833], [3.083, 4.691, 5.798], [7.639, 7.976, 6.105], [9.068, 2.826, 2.686], [3.228, 8.73, 3.203], [4.822, 7.086, 2.165], [0.833, 9.386, 4.497], [8.863, 8.237, 3.161], [3.62, 0.77, 1.855], [2.463, 6.149, 8.042], [8.408, 9.865, 7.549], [6.125, 9.791, 2.681], [5.382, 2.063, 3.487], [2.471, 6.605, 1.105], [7.689, 6.708, 8.555], [0.738, 0.812, 6.574], [4.848, 5.783, 9.859], [8.41, 8.419, 0.793], [9.157, 5.525, 1.958], [1.428, 3.308, 7.72], [4.32, 2.433, 7.362], [9.189, 4.136, 9.376], [2.776, 1.312, 9.663], [5.137, 7.608, 7.817], [7.678, 3.132, 5.278], [1.245, 4.476, 3.052], [0.802, 9.961, 8.72]]}}, "notes_on_the_results": {"known_limit": "Over the 6 cells of amorphous Si₉₁B₉ oxynitride with 90% N, 3 of the 23 B atoms have only two neighbours. The learned potential's fast quench often leaves such atoms, so boron's coordination here, and the properties that depend on it, needn't be a real glass's. "}, "run_times": ["melt and quench on the learned potential PET-MAD-S 1.6 (with VASP's single points, to correct its pressure), 6 runs (99 to 103 atoms): 5,201 to 8,106 s each on 4 vCPUs (AMD EPYC).", "r²SCAN+rVV10 relaxation in VASP, 6 runs (99 to 103 atoms): 174 to 638 s each on 16 vCPUs (AMD EPYC, Intel Xeon).", "r²SCAN response to a field in VASP, 3 runs (101 atoms): 508 to 1,244 s each on 16 vCPUs (AMD EPYC).", "r²SCAN+rVV10 force constants in VASP, 3 runs (101 atoms): 414 to 963 s each on 16 vCPUs (AMD EPYC).", "r²SCAN+rVV10 elastic constants in VASP, 6 runs (99 to 103 atoms): 478 to 1,471 s each on 16 vCPUs (AMD EPYC).", "HSE06 levels in VASP, 4 runs (101 to 103 atoms): 94 to 512 s each on 16 vCPUs (AMD EPYC, Intel Xeon).", "r²SCAN optical spectrum in VASP, 4 runs (101 to 103 atoms): 313 to 686 s each on 16 vCPUs (AMD EPYC, Intel Xeon).", "r²SCAN response to a field in VASP, with no result: 245 s on 16 vCPUs (AMD EPYC)."]}